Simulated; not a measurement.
{"formula": "Ti4W2In3C3", "space_group": "C2/c", "property": "plasma frequency and Fermi velocity", "method": {"name": "r²SCAN", "program": "The DFT code and BoltzTraP2 26.3.1", "known_error": "In our tests on 28 metals, its plasma frequencies missed the measured ones by 13% in the median and were mostly too high, most of all in the magnets Fe and FeSn, at 1.7 and 2.6 times the measured."}, "notes": ["BoltzTraP2 interpolated the bands from 3282 irreducible k-points. The sums over the Fermi surface are at 300 K, without spin–orbit coupling. The plasma frequency is Drude's, unscreened. All electrons are taken to have one mean free path λ, which isn't calculated. Correlations that make electrons heavier are left out."], "values": {"plasma_frequency_eV": 2.72, "rms_fermi_velocity_1e5_m_per_s": 3.29, "resistivity_times_mean_free_path_1e-16_ohm_m2": 23.9, "lowest_plasma_frequency_eV": 1.76, "highest_plasma_frequency_eV": 3.14, "resistivity_times_mean_free_path_along_best_axis_1e-16_ohm_m2": 18.5, "resistivity_times_mean_free_path_along_worst_axis_1e-16_ohm_m2": 48.4}, "structure": {"cell": {"a": 9.287, "b": 5.375, "c": 14.423, "beta": 102.39}, "sites": [["Ti", "8f", 0.1104, 0.0788, 0.0829], ["Ti", "8f", 0.2203, 0.087, 0.4171], ["W", "8f", 0.0612, 0.4133, 0.9227], ["In", "4e", 0, 0.908, 0.25], ["In", "8f", 0.1624, 0.4208, 0.249], ["C", "4c", 0.25, 0.25, 0], ["C", "8f", 0.0835, 0.2497, 0.5]], "relaxed_in": "r²SCAN", "starting_structure": "a calculated one from the Open Quantum Materials Database"}, "ground_state": {"method": "r²SCAN", "program": "dft", "energy_above_hull_meV_per_atom": 60, "magnetic_order": "none"}, "notes_on_the_results": {"notes": ["The plasma frequency is 3.14 eV along a, 3.03 along b and 1.76 normal to the ab plane, with a root mean square of 2.72. On their own k-mesh, these sums have 0.38 states per eV and atom at the Fermi level.", "The resistivity times λ is 18.5 × 10⁻¹⁶ Ω m² along a, 19.6 along b and 48.4 normal to the ab plane, with a harmonic mean of 23.9."]}, "run_times": {"this_property": ["r²SCAN single point with band energies, 12 runs (24 atoms, 144 k-points): from 24 s (bands at 64 k-points) to 2.2 min (bands at 1,094 k-points) on 16 vCPUs, summing to 13 min.", "BoltzTraP2, band interpolation and Boltzmann transport, 4 runs (24 atoms, 9 bands): from 2 s (64 irreducible k-points) to 9 s (1,214 irreducible k-points) on 4 vCPUs (Intel Xeon), summing to 17 s.", "BoltzTraP2, band interpolation and Boltzmann transport (24 atoms, 9 bands, 3,282 irreducible k-points): 21 s on 32 vCPUs (AMD EPYC).", "Together these used 3.6 vCPU-hours."]}}